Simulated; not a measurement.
{"formula": "Ti3Ir2In3", "space_group": "P-62m", "property": "Bader charges", "method": {"name": "r²SCAN, with Bader's analysis of the density", "program": "our DFT code", "known_error": "In our tests on over 100 crystals, our DFT code's and VASP's mean charges of an element differed by 0.01 e in the median, and by about 0.3 e at most, in perchlorates, where our DFT code's match a calculation with all the electrons."}, "notes": ["A Bader charge is not an oxidation state: in a salt it's usually smaller, and in an alloy it also counts how the atoms share the space.", "Our own script averages the atoms' charges, and gives any maximum of the density on a bond between two like atoms of a non-metal or metalloid to those atoms.", "Electrons between the atoms, as in an electride, count as an atom's unless the density has a maximum there.", "The values leave out spin–orbit coupling."], "structure": {"cell": {"a": 7.338, "c": 3.03}, "sites": [["Ti", "3f", 0.4189, 0, 0], ["Ir", "2d", "1/3", "2/3", 0.5], ["In", "3g", 0.7649, 0, 0.5]], "relaxed_in": "r²SCAN", "starting_structure": "a calculated one, made by putting other elements into a structure from the Materials Project or the Crystallography Open Database and relaxing it with the learned potential PET-OMat"}, "values": {"mean_charges_e": {"Ti": 1.42, "Ir": -1.81, "In": -0.21}, "mean_basin_volumes_Å3": {"Ti": 10.4, "Ir": 23.2, "In": 21.2}}, "ground_state": {"method": "r²SCAN", "program": "our DFT code", "energy_above_hull_meV_per_atom": 0, "magnetic_order": "none"}, "run_times": {"this_property": ["Our DFT code, r²SCAN single point with Bader charges (8 atoms, 784 k-points): 36 s on 4 vCPUs (AMD EPYC)."]}}